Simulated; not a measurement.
{"film": "amorphous InGaZnO₄", "defect": "one added H", "series": "Added H atoms in amorphous InGaZnO₄, from site to site", "method": "Plane-wave PAW DFT in our DFT code, at the one k-point (¼, ¼, ¼) and at the film's own fixed lattice. r²SCAN found the structures, with the middle of a smooth cutoff at 330 eV in the searches and then at 540 eV. HSE06, DD-PBE0 and HISS are single points at those structures, at 510 eV. DD-PBE0 has 1/ε∞ = 0.276 of exact exchange, by the film's calculated ε∞, and HISS is a double range-separated hybrid. An even number of electrons was relaxed without spin, and then tested for a lower magnetic state in r²SCAN, but in the hybrids only at saddles with a narrow gap. \"HSE06, relaxed\" is no single point, but has each structure converged again in HSE06. At each charge DFT relaxed starting structures about the site, and for a full shell that stayed there a learned potential proposed more. The lowest form at the site was taken, which needn't be the lowest in the cell. Where hops were searched, it then settled, step by step, into any lower minimum that it reaches with its electrons kept, either over less than 0.2 eV or, if that minimum is no hop away, by a way no higher than its lowest hop. Values are for the settled form unless they say otherwise. H was searched throughout one sphere, of radius 3.5 Å about an O, so its forms lie at different places. At +1 it's a hydroxyl. At −1 it was searched as H⁻ on metal, and separately as a hydroxyl beside two electrons that metals trap within 4.2 Å of the H, and a level takes the lower of those in each method unless it says otherwise. That second search mostly began by drawing two metals together as the O between them made way. It had no learned potential, hops or settling, so how fast its form arises is unknown, and charge 0 wasn't started from it. A hop moves an O or H by over 1.5 Å to another site, or changes what an H is bonded to. It keeps any trapped electrons at every minimum and saddle on its way, and in r²SCAN has a barrier back of at least 0.15 eV. Its barrier is r²SCAN's highest saddle over the start, with no zero-point energy or correction for images. Where it has several, those within 0.1 eV of that one were tested too, and some lower ones, as where its prefactor is large. Its rate adds the waiting time over any of them that lengthens the wait by a quarter or more in some method. An untested one may still be the slowest. A rate is along that one way, and counts no time in any minimum but the start. A hop's end may fall further. A single hop may be undone, so these aren't the activation energies of diffusion. Climbing-image nudged elastic bands (NEBs) ran towards the likeliest neighbouring minima. A saddle was sought at each hump, and any that converged was relaxed down both sides, until saddles, or NEBs with no hump, joined the two ends, or a few rounds had run. The lowest hops found are given, with each sort of end in turn. Rates are from harmonic transition-state theory with quantum modes and no thermal expansion, times Skodje and Truhlar's tunnelling factor for a parabolic barrier. A prefactor is one saddle's rate divided by exp(−barrier/kT), so it includes the zero-point energy, which the barrier leaves out. Every method's rate has r²SCAN's prefactor, in which any other mode within 15 cm⁻¹ of zero counts as 15. The modes are the whole cell's, at the lower cutoff. Structures and charges are r²SCAN's. In, Ga and Zn count as bonded to O within 2.65, 2.35 and 2.5 Å, and to H within 2.45, 2.2 and 2.25. A bond to O is broken or made if it passes that by 0.15 Å on both sides. Coordinates are in Å from the O, the vacant site, the H or the middle of two H.", "film's_making": "The film is modelled by 8 cubic, periodic and stoichiometric cells of 168 atoms, with no surface and no hydrogen of their own. A learned potential cooled each from a melt, at 10 K/ps from 1,900 to 700 K, at no pressure. r²SCAN relaxed the cells to zero pressure, though a cube keeps a shear stress of about 1 GPa, and aged them: it put a vacancy (neutral, and +2) or a proton at each O, or a hydride beside each metal atom, relaxed, undid that and relaxed again, and kept any form that was over 0.04 eV lower with no O–O or metal–metal bond. A wider search can still find lower ones. A sputtered or ALD film isn't made so, and its structure may differ.", "known_errors": "At 34 sites r²SCAN's search was repeated with twice the effort and another seed. Of their 50 lowest barriers, 37 stayed within 0.05 eV. The rest moved by a median of 24%, and three several-fold, mostly as the defect began in another form. At the full cutoff and with opposite finite differences, 12 hops' r²SCAN prefactors moved by 0.08 of a decade (root mean square; 20%), but the harmonic approximation itself wasn't tested. Converged again in cells eight times as large, in r²SCAN at the lower cutoff, 61 barriers moved by 0.10 eV (root mean square; 12% of their mean), and most where the defect rearranges the film widely. Nine more had saddles whose filled level lay over r²SCAN's conduction edge or within 0.3 eV of it, and at least four of those ionised. Even with their electrons kept at the defect, the nine fell by 25% on average (17% in HSE06 at those structures), and two by over 75%. At the same structures, 31 r²SCAN barriers differed in VASP by 0.05 eV (root mean square; 6%). Against the RPA at the same structures, 36 barriers of defects with H were on average 12% lower in r²SCAN, and 7 to 8% in HSE06 and DD-PBE0, while HISS's scattered by 12%. For 24 of bare vacancies, the root mean square difference was 5% in HSE06 and DD-PBE0, 10% in r²SCAN and 14% in HISS. ", "lab_check": "We found no measurement of single hops in a film, or of H⁻'s, so only H⁺'s long-range diffusion was tested. For H⁺ in crystalline In₂O₃, HSE06's diffusivity at 450 °C was 6 times the measured one, within our bar of 30 times, but its activation energy was 44% (0.21 eV) too high, which misses our bar of 25%. In amorphous InGaZnO₄, HSE06's diffusivity (a geometric mean of eight cells) was off from four measured ones by a factor of 12 (from the logarithms' root mean square), within the bar of 30, being about 12 times too low at 100 °C and 19 times too high at 400. Its activation energy was 54% (0.44 eV) over the slope through those four, which misses the bar of 25%, and the other methods' were 46 to 68% over. The search was widened after the first comparison, in which HSE06 had a factor of 14 and 61%. The four are from one study, by way of a later paper's figure, of films rich in H whose ratio we took to be 1:1:1, and don't lie on one line: deuterium's slope up to 200 °C is 0.89 eV, and H's from 300 °C is 1.29. In crystalline ZnO, where we set no bar as measured slopes disagree, HSE06's diffusivity at 300 °C was about 85 times two measured ones, which traps may lower. Models of films' anneals and transistors' drift that were built on like calculations have missed their tests against measurements.", "cell": {"atoms": "In24 Ga24 Zn24 O96", "side_Å": 12.92, "film's_density_g/cm³": 5.84}, "site": "cell 3, site 119, an O that was chosen at random, apart from its cell's others", "charges": [{"charge": "+1", "start": {"hydrogen_is": "a hydroxyl", "hydrogen": [{"nearest_O_Å": 0.973, "next_O_Å": 2.3, "between_those_O_Å": 3.19, "nearest_O's_metals": "Ga at 1.88 Å (4 O), Zn at 2.10 Å (5 O), Zn at 2.23 Å (5 O)", "Bader_charge_e": 0.6}]}, "search": "18 relaxations at neighbouring places, 35 NEBs and 28 saddles", "hops": [{"hop": "the proton moves to another O", "saddles_on_the_way": 2, "at_the_highest": "H turns on its O", "H_moves_Å": [2.98], "film's_change": {"furthest_move": "O by 0.92 Å", "move_over_0.5_Å": "2 O", "bonds_broken": "1 In–O and 2 Zn–O", "bonds_made": "1 In–O"}, "saddle": {"its_unstable_mode_moves_most": "H", "hydrogen": [{"nearest_O_Å": 0.96, "next_O_Å": 2.21, "between_those_O_Å": 2.89, "nearest_O's_metals": "Ga at 1.86 Å (4 O), Zn at 1.99 Å (5 O)", "Bader_charge_e": 0.53}], "atoms_within_3.5_Å_of_the_moving_H_xyz": "H 0.00 0.00 0.00; O -0.36 -0.28 0.84; Zn 0.58 0.33 -1.82; O -0.25 1.97 -0.96; Ga 0.38 1.01 1.96; Zn -2.10 -0.87 0.08; O -1.21 -0.45 -1.96; O 1.55 -1.35 -1.30; Zn 2.79 -0.35 0.26; O 2.10 1.32 1.41; O -0.66 2.52 1.98; In -2.06 1.49 -2.10; Ga -0.33 3.35 0.30; Ga 0.76 -3.07 -1.37; O -2.15 -2.01 1.82; O 2.60 -1.57 1.74", "imaginary_wavenumber_cm⁻¹": 598}, "end": {"hydrogen_is": "a hydroxyl", "hydrogen": [{"nearest_O_Å": 1.004, "next_O_Å": 1.57, "between_those_O_Å": 2.56, "nearest_O's_metals": "Ga at 1.90 Å (4 O), In at 2.23 Å (6 O)", "Bader_charge_e": 0.6}]}, "end_over_the_start_eV": {"r²SCAN": 0.1, "HSE06": 0.03, "DD-PBE0": 0.03, "HISS": -0.03, "HSE06, relaxed": 0.03}, "barrier_eV": {"r²SCAN": 0.8, "HSE06": 0.83, "DD-PBE0": 0.84, "HISS": 0.85, "HSE06, relaxed": 0.83}, "barrier's_range_across_methods": {"eV": 0.05, "percent_of_their_mean": 6}, "zero-point_change_eV": -0.03, "rates": {"100 °C": {"prefactor_THz": 39.0, "log10_of_the_rate_per_second": {"r²SCAN": 2.7, "HSE06": 2.3, "DD-PBE0": 2.2, "HISS": 2.1, "HSE06, relaxed": 2.3}, "range_in_decades": 0.6, "H's_rate_over_D's": 1.6}, "250 °C": {"prefactor_THz": 34.0, "log10_of_the_rate_per_second": {"r²SCAN": 5.8, "HSE06": 5.5, "DD-PBE0": 5.4, "HISS": 5.3, "HSE06, relaxed": 5.5}, "range_in_decades": 0.5, "H's_rate_over_D's": 1.5}, "400 °C": {"prefactor_THz": 32.0, "log10_of_the_rate_per_second": {"r²SCAN": 7.5, "HSE06": 7.3, "DD-PBE0": 7.2, "HISS": 7.1, "HSE06, relaxed": 7.3}, "range_in_decades": 0.4, "H's_rate_over_D's": 1.4}}}, {"hop": "the proton moves to another O", "saddles_on_the_way": 2, "H_moves_Å": [3.24], "film's_change": {"furthest_move": "O by 0.94 Å", "move_over_0.5_Å": "3 O", "bonds_broken": "1 In–O and 2 Zn–O", "bonds_made": "1 In–O and 1 Zn–O"}, "saddle": {"its_unstable_mode_moves_most": "H", "hydrogen": [{"nearest_O_Å": 1.202, "next_O_Å": 1.25, "between_those_O_Å": 2.45, "nearest_O's_metals": "Ga at 1.84 Å (4 O), Zn at 1.98 Å (4 O)", "Bader_charge_e": 0.6}], "atoms_within_3.5_Å_of_the_moving_H_xyz": "H 0.00 0.00 0.00; O 0.24 0.04 1.18; O -0.23 0.08 -1.22; Zn 1.59 0.91 -0.78; Zn -1.71 -0.29 1.15; O 2.39 -0.94 -0.48; O 0.60 2.54 -0.20; In -1.20 1.97 -1.29; Ga 0.94 1.24 2.38; O -2.45 1.45 0.43; O -2.57 -1.36 -0.23; Zn -1.47 -0.69 -2.52; Ga 1.52 -2.61 -0.55; O -1.55 -1.57 2.66", "imaginary_wavenumber_cm⁻¹": 995}, "end": {"hydrogen_is": "a hydroxyl", "hydrogen": [{"nearest_O_Å": 1.001, "next_O_Å": 1.64, "between_those_O_Å": 2.63, "nearest_O's_metals": "Zn at 1.98 Å (4 O), Zn at 2.07 Å (5 O), In at 2.19 Å (6 O)", "Bader_charge_e": 0.59}]}, "end_over_the_start_eV": {"r²SCAN": 0.21, "HSE06": 0.2, "DD-PBE0": 0.21, "HISS": 0.2, "HSE06, relaxed": 0.2}, "barrier_eV": {"r²SCAN": 1.09, "HSE06": 1.14, "DD-PBE0": 1.17, "HISS": 1.27, "HSE06, relaxed": 1.13}, "barrier's_range_across_methods": {"eV": 0.19, "percent_of_their_mean": 16}, "zero-point_change_eV": -0.15, "rates": {"100 °C": {"prefactor_THz": 2400.0, "log10_of_the_rate_per_second": {"r²SCAN": 0.7, "HSE06": 0.0, "DD-PBE0": -0.4, "HISS": -1.8, "HSE06, relaxed": 0.0}, "range_in_decades": 2.5, "H's_rate_over_D's": 5.4}, "250 °C": {"prefactor_THz": 530.0, "log10_of_the_rate_per_second": {"r²SCAN": 4.3, "HSE06": 3.8, "DD-PBE0": 3.5, "HISS": 2.5, "HSE06, relaxed": 3.8}, "range_in_decades": 1.8, "H's_rate_over_D's": 3.2}, "400 °C": {"prefactor_THz": 250.0, "log10_of_the_rate_per_second": {"r²SCAN": 6.3, "HSE06": 5.9, "DD-PBE0": 5.7, "HISS": 4.9, "HSE06, relaxed": 5.9}, "range_in_decades": 1.4, "H's_rate_over_D's": 2.5}}}, {"hop": "the proton moves to another O", "saddles_on_the_way": 2, "H_moves_Å": [2.78], "film's_change": {"furthest_move": "O by 1.00 Å", "move_over_0.5_Å": "3 O and 1 Zn", "bonds_broken": "1 In–O, 1 Ga–O and 2 Zn–O", "bonds_made": "1 In–O and 1 Zn–O"}, "saddle": {"its_unstable_mode_moves_most": "H", "hydrogen": [{"nearest_O_Å": 1.088, "next_O_Å": 1.44, "between_those_O_Å": 2.52, "nearest_O's_metals": "Ga at 1.97 Å (4 O), Zn at 2.11 Å (5 O), In at 2.14 Å (5 O)", "Bader_charge_e": 0.62}], "atoms_within_3.5_Å_of_the_moving_H_xyz": "H 0.00 0.00 0.00; O 0.21 -1.06 0.15; O -0.23 1.42 -0.01; Zn 0.82 -0.81 -1.85; Ga -2.06 1.11 0.26; In -0.50 -0.99 2.17; Zn 1.14 1.92 1.40; O -2.56 -0.08 -0.97; O 0.46 0.72 2.80; Ga -0.10 -2.96 -0.25; O 1.00 1.05 -2.64; O -2.27 0.32 1.99; O 2.77 -0.28 -1.36; O -0.77 -1.29 -2.91; In 0.66 2.90 -1.53; Zn -1.85 0.41 -2.83; O 2.97 0.79 1.56", "imaginary_wavenumber_cm⁻¹": 157}, "end": {"hydrogen_is": "a hydroxyl", "hydrogen": [{"nearest_O_Å": 0.978, "next_O_Å": 1.94, "between_those_O_Å": 2.85, "nearest_O's_metals": "Ga at 1.93 Å (4 O), Zn at 2.14 Å (5 O), In at 2.41 Å (6 O)", "Bader_charge_e": 0.58}]}, "end_over_the_start_eV": {"r²SCAN": 1.07, "HSE06": 1.09, "DD-PBE0": 1.1, "HISS": 1.12, "HSE06, relaxed": 1.06}, "barrier_eV": {"r²SCAN": 1.58, "HSE06": 1.63, "DD-PBE0": 1.65, "HISS": 1.74, "HSE06, relaxed": 1.62}, "barrier's_range_across_methods": {"eV": 0.16, "percent_of_their_mean": 10}, "zero-point_change_eV": -0.12, "rates": {"100 °C": {"prefactor_THz": 760.0, "log10_of_the_rate_per_second": {"r²SCAN": -6.5, "HSE06": -7.1, "DD-PBE0": -7.4, "HISS": -8.6, "HSE06, relaxed": -7.1}, "range_in_decades": 2.1, "H's_rate_over_D's": 2.2}, "250 °C": {"prefactor_THz": 320.0, "log10_of_the_rate_per_second": {"r²SCAN": -0.7, "HSE06": -1.2, "DD-PBE0": -1.4, "HISS": -2.2, "HSE06, relaxed": -1.1}, "range_in_decades": 1.5, "H's_rate_over_D's": 1.8}, "400 °C": {"prefactor_THz": 200.0, "log10_of_the_rate_per_second": {"r²SCAN": 2.5, "HSE06": 2.1, "DD-PBE0": 2.0, "HISS": 1.3, "HSE06, relaxed": 2.1}, "range_in_decades": 1.2, "H's_rate_over_D's": 1.6}}}]}, {"charge": "−1", "start": {"hydrogen_is": "H on metal", "hydrogen": [{"nearest_O_Å": 2.339, "its_metals": "Zn at 1.62 Å (3 O), Zn at 1.75 Å (4 O)", "Bader_charge_e": -0.45}]}, "search": "22 relaxations at neighbouring places, 16 NEBs and 17 saddles", "ionising": "It can give electrons to the conduction band, as it becomes a hydroxyl. In r²SCAN the lowest such way found has its top 1.09 eV over the start. That is only an upper bound, and has no rate, since the band lies well over its true edge at this k-point.", "hops": [{"hop": "H moves among the metals", "saddles_on_the_way": 1, "H_moves_Å": [3.98], "film's_change": {"furthest_move": "O by 0.78 Å", "move_over_0.5_Å": "3 O and 1 Zn", "bonds_broken": "1 In–O", "bonds_made": "1 Zn–O"}, "saddle": {"its_unstable_mode_moves_most": "H", "hydrogen": [{"nearest_O_Å": 2.303, "its_metals": "In at 1.90 Å (4 O), Zn at 1.95 Å (3 O)", "Bader_charge_e": -0.42}], "atoms_within_3.5_Å_of_the_moving_H_xyz": "H 0.00 0.00 0.00; In -1.65 -0.79 -0.51; Zn 1.51 1.19 0.33; O -0.20 -0.81 -2.15; O -0.76 -1.09 1.97; O -0.04 2.28 0.73; Zn 1.03 -1.66 1.45; In -1.11 0.99 2.19; O 2.22 -0.16 1.47; O -2.75 0.71 0.76; O 0.72 -2.89 -0.18; Ga 0.97 -2.19 -1.94; Ga -0.62 3.34 -0.60", "imaginary_wavenumber_cm⁻¹": 74}, "end": {"hydrogen_is": "H on metal", "hydrogen": [{"nearest_O_Å": 2.447, "its_metals": "In at 1.75 Å (4 O)", "Bader_charge_e": -0.4}]}, "end_over_the_start_eV": {"r²SCAN": -0.27, "HSE06": -0.35, "DD-PBE0": -0.35, "HISS": -0.35, "HSE06, relaxed": -0.34}, "barrier_eV": {"r²SCAN": 0.76, "HSE06": 0.66, "DD-PBE0": 0.66, "HISS": 0.66}, "barrier's_range_across_methods": {"eV": 0.1, "percent_of_their_mean": 14}, "zero-point_change_eV": -0.03, "rates": {"100 °C": {"prefactor_THz": 22.0, "log10_of_the_rate_per_second": {"r²SCAN": 3.1, "HSE06": 4.4, "DD-PBE0": 4.4, "HISS": 4.4}, "range_in_decades": 1.3, "H's_rate_over_D's": 1.3}, "250 °C": {"prefactor_THz": 18.0, "log10_of_the_rate_per_second": {"r²SCAN": 6.0, "HSE06": 6.9, "DD-PBE0": 6.9, "HISS": 6.9}, "range_in_decades": 0.9, "H's_rate_over_D's": 1.2}, "400 °C": {"prefactor_THz": 17.0, "log10_of_the_rate_per_second": {"r²SCAN": 7.6, "HSE06": 8.2, "DD-PBE0": 8.3, "HISS": 8.3}, "range_in_decades": 0.7, "H's_rate_over_D's": 1.1}}, "notes": ["At the saddle, relaxing in HSE06 led to another structure, with a move of 1.0 Å, so that has no value."]}, {"hop": "H moves among the metals", "saddles_on_the_way": 1, "H_moves_Å": [2.64], "film's_change": {"furthest_move": "O by 0.97 Å", "move_over_0.5_Å": "3 O", "bonds_made": "1 Ga–O"}, "saddle": {"its_unstable_mode_moves_most": "H", "hydrogen": [{"nearest_O_Å": 2.212, "its_metals": "Zn at 1.59 Å (3 O)", "Bader_charge_e": -0.42}], "atoms_within_3.5_Å_of_the_moving_H_xyz": "H 0.00 0.00 0.00; Zn 1.20 0.52 0.90; O -0.60 -1.64 -1.35; O -0.36 1.77 1.65; In -2.02 -1.56 0.24; Ga -0.03 -0.48 -2.72; Ga -0.88 2.62 0.13; O 1.90 -0.78 2.16; O -1.05 -1.73 2.31; O 2.67 1.55 0.13; O 1.62 0.46 -2.61; In -1.41 0.32 2.91; Zn 0.85 -2.37 2.07; Ga 0.66 -2.96 -1.24; O -2.44 2.17 -0.69; O -3.03 0.01 1.44; O 0.05 3.05 -1.43", "imaginary_wavenumber_cm⁻¹": 182}, "end": {"hydrogen_is": "H on metal", "hydrogen": [{"nearest_O_Å": 2.364, "its_metals": "Zn at 1.71 Å (3 O), Ga at 1.86 Å (4 O)", "Bader_charge_e": -0.47}]}, "end_over_the_start_eV": {"r²SCAN": 0.64, "HSE06": 0.6, "DD-PBE0": 0.62, "HISS": 0.7, "HSE06, relaxed": 0.61}, "barrier_eV": {"r²SCAN": 0.8, "HSE06": 0.79, "DD-PBE0": 0.79, "HISS": 0.82, "HSE06, relaxed": 0.79}, "barrier's_range_across_methods": {"eV": 0.03, "percent_of_their_mean": 4}, "zero-point_change_eV": -0.05, "rates": {"100 °C": {"prefactor_THz": 61.0, "log10_of_the_rate_per_second": {"r²SCAN": 3.0, "HSE06": 3.1, "DD-PBE0": 3.1, "HISS": 2.7, "HSE06, relaxed": 3.1}, "range_in_decades": 0.4, "H's_rate_over_D's": 1.5}, "250 °C": {"prefactor_THz": 50.0, "log10_of_the_rate_per_second": {"r²SCAN": 6.0, "HSE06": 6.1, "DD-PBE0": 6.1, "HISS": 5.8, "HSE06, relaxed": 6.1}, "range_in_decades": 0.3, "H's_rate_over_D's": 1.4}, "400 °C": {"prefactor_THz": 46.0, "log10_of_the_rate_per_second": {"r²SCAN": 7.7, "HSE06": 7.8, "DD-PBE0": 7.7, "HISS": 7.5, "HSE06, relaxed": 7.7}, "range_in_decades": 0.2, "H's_rate_over_D's": 1.3}}}, {"hop": "H moves among the metals", "saddles_on_the_way": 1, "H_moves_Å": [3.96], "film's_change": {"furthest_move": "O by 1.33 Å", "move_over_0.5_Å": "1 O and 2 Zn", "bonds_broken": "1 In–O and 2 Zn–O", "bonds_made": "2 In–O"}, "saddle": {"its_unstable_mode_moves_most": "H", "hydrogen": [{"nearest_O_Å": 2.358, "its_metals": "Zn at 1.77 Å (3 O), In at 1.99 Å (5 O)", "Bader_charge_e": -0.44}], "atoms_within_3.5_Å_of_the_moving_H_xyz": "H 0.00 0.00 0.00; Zn -1.30 0.31 1.16; In 1.82 0.76 0.27; O -0.57 2.11 0.89; O 1.94 -1.05 -1.05; O -1.13 0.34 -2.30; Zn 1.03 -2.38 0.20; O 1.87 -0.75 1.74; In -0.73 2.47 -1.24; O -0.93 -1.02 2.50; In 0.56 -1.13 -2.66; O -0.34 -2.66 -1.27; Ga 0.73 -0.81 3.25", "imaginary_wavenumber_cm⁻¹": 148}, "end": {"hydrogen_is": "H on metal", "hydrogen": [{"nearest_O_Å": 2.616, "its_metals": "In at 1.85 Å (5 O), In at 2.01 Å (5 O)", "Bader_charge_e": -0.43}]}, "end_over_the_start_eV": {"r²SCAN": -0.38, "HSE06": -0.4, "DD-PBE0": -0.41, "HISS": -0.5, "HSE06, relaxed": -0.39}, "barrier_eV": {"r²SCAN": 1.05, "HSE06": 1.14, "DD-PBE0": 1.17, "HISS": 1.35, "HSE06, relaxed": 1.14}, "barrier's_range_across_methods": {"eV": 0.29, "percent_of_their_mean": 25}, "zero-point_change_eV": -0.08, "rates": {"100 °C": {"prefactor_THz": 72.0, "log10_of_the_rate_per_second": {"r²SCAN": -0.4, "HSE06": -1.5, "DD-PBE0": -1.9, "HISS": -4.3, "HSE06, relaxed": -1.5}, "range_in_decades": 4.0, "H's_rate_over_D's": 1.3}, "250 °C": {"prefactor_THz": 47.0, "log10_of_the_rate_per_second": {"r²SCAN": 3.5, "HSE06": 2.7, "DD-PBE0": 2.4, "HISS": 0.7, "HSE06, relaxed": 2.7}, "range_in_decades": 2.8, "H's_rate_over_D's": 1.2}, "400 °C": {"prefactor_THz": 39.0, "log10_of_the_rate_per_second": {"r²SCAN": 5.7, "HSE06": 5.1, "DD-PBE0": 4.8, "HISS": 3.5, "HSE06, relaxed": 5.1}, "range_in_decades": 2.2, "H's_rate_over_D's": 1.2}}}, {"hop": "H moves among the metals", "saddles_on_the_way": 1, "H_moves_Å": [2.57], "film's_change": {"furthest_move": "O by 0.83 Å", "move_over_0.5_Å": "1 O", "bonds_broken": "1 In–O", "bonds_made": "1 In–O"}, "saddle": {"its_unstable_mode_moves_most": "H", "hydrogen": [{"nearest_O_Å": 2.301, "its_metals": "Zn at 1.85 Å (5 O), In at 2.00 Å (5 O)", "Bader_charge_e": -0.43}], "atoms_within_3.5_Å_of_the_moving_H_xyz": "H 0.00 0.00 0.00; Zn 1.14 -1.07 0.98; In 0.91 0.17 -1.77; O -0.09 -2.30 -0.10; O 2.37 0.23 -0.20; O -0.95 1.61 -1.59; Zn -1.02 1.43 1.98; O 0.25 2.46 1.07; Ga -1.90 -2.00 -0.05; O -2.76 -0.37 0.09; Ga -2.51 0.55 -1.56; In 2.31 2.01 1.08; O 2.13 0.46 2.50; O 0.49 -2.18 2.51; O -0.64 0.20 3.37", "imaginary_wavenumber_cm⁻¹": 153}, "end": {"hydrogen_is": "H on metal", "hydrogen": [{"nearest_O_Å": 2.247, "its_metals": "In at 1.85 Å (5 O), Ga at 2.00 Å (4 O), Ga at 2.05 Å (4 O)", "Bader_charge_e": -0.46}]}, "end_over_the_start_eV": {"r²SCAN": 0.89, "HSE06": 0.86, "DD-PBE0": 0.87, "HISS": 0.96, "HSE06, relaxed": 0.87}, "barrier_eV": {"r²SCAN": 1.3, "HSE06": 1.29, "DD-PBE0": 1.3, "HISS": 1.42, "HSE06, relaxed": 1.29}, "barrier's_range_across_methods": {"eV": 0.14, "percent_of_their_mean": 10}, "zero-point_change_eV": -0.06, "rates": {"100 °C": {"prefactor_THz": 92.0, "log10_of_the_rate_per_second": {"r²SCAN": -3.6, "HSE06": -3.4, "DD-PBE0": -3.6, "HISS": -5.3, "HSE06, relaxed": -3.5}, "range_in_decades": 1.9, "H's_rate_over_D's": 1.5}, "250 °C": {"prefactor_THz": 65.0, "log10_of_the_rate_per_second": {"r²SCAN": 1.3, "HSE06": 1.4, "DD-PBE0": 1.3, "HISS": 0.1, "HSE06, relaxed": 1.4}, "range_in_decades": 1.3, "H's_rate_over_D's": 1.3}, "400 °C": {"prefactor_THz": 55.0, "log10_of_the_rate_per_second": {"r²SCAN": 4.0, "HSE06": 4.1, "DD-PBE0": 4.0, "HISS": 3.1, "HSE06, relaxed": 4.1}, "range_in_decades": 1.0, "H's_rate_over_D's": 1.2}}}]}], "note_on_the_runs": "A run of rough relaxations has up to four, with the time of all and the steps of the longest.", "run_times": ["rough r²SCAN relaxations of a search, in our DFT code (169 atoms): 329 s on 4 vCPUs (AMD EPYC).", "rough r²SCAN relaxations of a search, in our DFT code, 10 runs (169 atoms): 70 to 439 s each on 8 vCPUs (AMD EPYC).", "rough r²SCAN bands, with their saddles and descents, in our DFT code, 51 runs (169 atoms): 117 to 1,954 s each on 8 vCPUs (AMD EPYC, Intel Xeon).", "r²SCAN saddle search and single point, in our DFT code, 8 runs (169 atoms): 192 to 708 s each on 8 vCPUs (AMD EPYC, Intel Xeon).", "single points in HSE06, DD-PBE0, HISS, with the search for lower states, in our DFT code, 10 runs (169 atoms): 40 to 65 s each on one H200.", "HSE06 saddle search and single point, in our DFT code, 5 runs (169 atoms): 27 to 41 s each on one H200.", "r²SCAN relaxation and single point, in our DFT code, 7 runs (169 atoms): 164 to 315 s each on 8 vCPUs (AMD EPYC, Intel Xeon).", "HSE06 relaxation and single point, in our DFT code, 5 runs (169 atoms): 21 to 34 s each on one H200.", "the whole cell's rough r²SCAN force constants, by finite differences, in our DFT code, 7 runs (169 atoms): 164 to 212 s each on one H200.", "single points in HSE06, DD-PBE0, HISS, with the search for lower states, in our DFT code, 4 runs (169 atoms): 42 to 47 s each on one H100.", "HSE06 saddle search and single point, in our DFT code, 2 runs (169 atoms): 34 to 44 s each on one H100.", "HSE06 relaxation and single point, in our DFT code, 2 runs (169 atoms): 24 to 40 s each on one H100.", "the whole cell's rough r²SCAN force constants, by finite differences, in our DFT code, 2 runs (169 atoms): 191 to 208 s each on one H100."]}